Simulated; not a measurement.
{"formula": "HfZrPdAu", "space_group": "P4mm", "property": "plasma frequency and Fermi velocity", "method": {"name": "r²SCAN", "program": "The DFT code and BoltzTraP2 26.3.1", "known_error": "In our tests on 28 metals, its plasma frequencies missed the measured ones by 13% in the median and were mostly too high, most of all in the magnets Fe and FeSn, at 1.7 and 2.6 times the measured."}, "notes": ["BoltzTraP2 interpolated the bands from 252 irreducible k-points. The sums over the Fermi surface are at 300 K, without spin–orbit coupling. The plasma frequency is Drude's, unscreened. All electrons are taken to have one mean free path λ, which isn't calculated. Correlations that make electrons heavier are left out."], "structure": {"cell": {"a": 3.446, "c": 6.398}, "sites": [["Hf", "1a", 0, 0, 0], ["Zr", "1b", 0.5, 0.5, 0.3063], ["Pd", "1b", 0.5, 0.5, 0.7898], ["Au", "1a", 0, 0, 0.5396]], "relaxed_in": "r²SCAN", "starting_structure": "a calculated one from the Alexandria database"}, "values": {"plasma_frequency_eV": 4.2, "rms_fermi_velocity_1e5_m_per_s": 5.09, "resistivity_times_mean_free_path_1e-16_ohm_m2": 14.6, "lowest_plasma_frequency_eV": 4.03, "highest_plasma_frequency_eV": 4.28, "resistivity_times_mean_free_path_along_best_axis_1e-16_ohm_m2": 13.8, "resistivity_times_mean_free_path_along_worst_axis_1e-16_ohm_m2": 16.3}, "ground_state": {"method": "r²SCAN", "program": "dft", "energy_above_hull_meV_per_atom": 12, "magnetic_order": "none"}, "notes_on_the_results": {"notes": ["The plasma frequency is 4.28 eV in the ab plane and 4.03 along c, with a root mean square of 4.20. On their own k-mesh, these sums have 0.50 states per eV and atom at the Fermi level.", "The resistivity times λ is 13.8 × 10⁻¹⁶ Ω m² in the ab plane and 16.3 along c, with a harmonic mean of 14.6."]}, "run_times": {"this_property": ["r²SCAN single point with band energies, 3 runs (4 atoms, 576 k-points): from 14 s (bands at 105 k-points) to 29 s (bands at 320 k-points) on 4 vCPUs (AMD EPYC), summing to 65 s.", "BoltzTraP2, band interpolation and Boltzmann transport, 2 runs (4 atoms, 3 bands): 4 s (105 irreducible k-points) and 4 s (252 irreducible k-points) on 4 vCPUs (AMD EPYC).", "Together these used 4.9 vCPU-minutes."]}}